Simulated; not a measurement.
{"formula": "Ti2Sb", "space_group": "I4/mmm", "property": "orbital make-up of the electronic states", "method": {"name": "r²SCAN, with Löwdin's projections of the states", "program": "our DFT code", "known_error": "In our tests on 61 crystals, our DFT code and VASP agreed within 0.05 eV on a centre and 1 point on a share nine times in ten, but another choice of orbitals often changes a share by 10 to 60% of itself, and typically moves a centre by 0.1 eV, or by 0.3 for an early metal's d and 0.7 for a metal's p."}, "notes": ["Our DFT code projects the states on free atoms' orbitals, made orthogonal by Löwdin's method, and our own script averages over energy, so counts and shares are approximate.", "A shell's centre is the mean energy of the middle 80% of its filled states, over all its element's atoms, and its marks are the means around their 10% and 90% points. Its count includes its share of the bonds, so a formally empty shell has one too.", "Energies are from the Fermi level, and states are counted down to −17 eV. A shell may have gaps between its marks, so its centre is a mean and needn't be a level. Weight in a distant band can pull a mark far out, and the centre too.", "Densities of states are of both spins, and are converged to about 5%, except beside narrow peaks and in dips. Those at the Fermi level are averaged over about 0.1 eV, so beside a steep edge they take in its tail.", "The rest of the states lies in shells that aren't named, such as most elements' outer s, or in no orbital, as between the atoms. Most metals' empty p shells aren't projected on, so their neighbours' counts and shares take in part of that weight.", "These states are calculated without spin–orbit coupling, which would split Sb 5p.", "The remaining notes are on the crystal's structure and ground state.", "r²SCAN can give a metal moments that are too large, or that the real one lacks, and can choose the wrong order."], "caution": "The crystal's structure or ground state is in some doubt; see the notes after the results.", "values": {"filled_shells": {"Ti 3d": {"electrons_per_atom": 3.0, "centre_eV": -1.58, "lower_mark_eV": -4.4, "upper_mark_eV": -0.3}, "Sb 5s": {"electrons_per_atom": 1.5, "centre_eV": -10.52, "lower_mark_eV": -11.3, "upper_mark_eV": -8.4}, "Sb 5p": {"electrons_per_atom": 3.8, "centre_eV": -3.88, "lower_mark_eV": -5.5, "upper_mark_eV": -2.4}}, "states_at_the_fermi_level_per_eV_per_atom": 0.74, "mean_states_per_eV_per_atom_in_ranges_from_the_fermi_level": {"−1.5 to 0 eV": 0.87, "−0.3 to 0 eV": 0.65, "0 to 0.3 eV": 0.79, "0 to 1.5 eV": 1.16}, "shares_at_the_fermi_level_percent": {"Ti 3d": 91, "Sb 5p": 4, "the rest": 5}, "states_at_the_fermi_level_per_eV_per_atom_of_its_element": {"Ti 3d": 1.0, "Sb 5s": 0.006, "Sb 5p": 0.086}}, "structure": {"cell": {"a": 3.948, "c": 14.596}, "sites": [["Ti", "4c", 0, 0.5, 0], ["Ti", "4e", 0, 0, 0.1687], ["Sb", "4e", 0, 0, 0.3583]], "relaxed_in": "r²SCAN", "starting_structure": "a calculated one from the Materials Project"}, "ground_state": {"method": "r²SCAN", "program": "our DFT code", "energy_above_hull_meV_per_atom": 0, "magnetic_order": "antiferromagnetic"}, "notes_on_the_results": {"notes": ["Within 1.5 eV of the Fermi level the density of states, per eV and atom and averaged over about 0.1 eV, is highest (1.77) at +1.15 eV. Within 1.5 eV of the Fermi level it is lowest (0.45) at −1.35 eV.", "The remaining notes are on the crystal's structure and ground state.", "In its magnetic order, a distortion shifts atoms by up to 0.02 Å, which is averaged out in the structure that is given."]}, "run_times": {"this_property": ["Our DFT code, r²SCAN single point with density of states (24 atoms, 7×7×7 k-mesh, 13×13×13 k-mesh for the density of states, spin-polarised): 13 min on 16 vCPUs (AMD EPYC)."]}}